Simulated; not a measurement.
{"formula": "MnIn2VCl6", "space_group": "P-1", "property": "orbital make-up of the electronic states", "method": {"name": "r²SCAN+U (U = 1.7 eV on Mn and 1 eV on V), with Löwdin's projections of the states", "program": "our DFT code", "known_error": "In our tests on eleven compounds of Cr to Ni, VASP's U, which acts on other orbitals than our DFT code's, gave the d states 1 to 9 points more of the valence edge, in one made the lowest empty state another band's, and moved the d states' centre up by up to 0.4 eV and the anion's p down by up to 0.6 in the five where those were compared, while another choice of orbitals often changes a share by 10 to 60% of itself."}, "notes": ["Our DFT code projects the states on free atoms' orbitals, made orthogonal by Löwdin's method, and our own script averages over energy, so counts and shares are approximate.", "A shell's centre is the mean energy of the middle 80% of its filled states, over all its element's atoms, and its marks are the means around their 10% and 90% points. Its count includes its share of the bonds, so a formally empty shell has one too.", "Energies are from the valence-band top, and states are counted down to −12 eV, or −17 for In 5s, In 5p, V 3d and Cl 3p. A shell may have gaps between its marks, so its centre is a mean and needn't be a level. Weight in a distant band can pull a mark far out, and the centre too.", "The U lowers the filled states of the shell that it acts on and raises the empty ones, so these figures depend on its size.", "The shares of the highest filled and the lowest empty state are means over any states that are degenerate with them. Those within 0.3 eV can differ, since a flatter band nearby can outweigh that state.", "The rest of the states lies in shells that aren't named, such as most elements' outer s, or in no orbital, as between the atoms. Most metals' empty p shells aren't projected on, so their neighbours' counts and shares take in part of that weight.", "These states are calculated without spin–orbit coupling, which would split In 5p.", "The remaining notes are on the crystal's structure and ground state.", "In our tests on five chlorides and bromides, the gap in r²SCAN with a U was up to 1.5 eV too narrow.", "r²SCAN+U can choose the wrong magnetic order, or give one to a crystal that really has none."], "values": {"filled_shells": {"Mn 3d": {"electrons_per_atom": 5.2, "centre_eV": -4.21, "lower_mark_eV": -5.5, "upper_mark_eV": -2.2}, "In 5s": {"electrons_per_atom": 2.0, "centre_eV": -2.59, "lower_mark_eV": -5.2, "upper_mark_eV": -1.1}, "In 5p": {"electrons_per_atom": 0.7, "centre_eV": null, "lower_mark_eV": null, "upper_mark_eV": -2.4}, "V 3d": {"electrons_per_atom": 3.6, "centre_eV": -0.95, "lower_mark_eV": -4.4, "upper_mark_eV": -0.1}, "Cl 3p": {"electrons_per_atom": 5.6, "centre_eV": -3.53, "lower_mark_eV": -5.2, "upper_mark_eV": -2.0}}, "shares_within_0.3_eV_of_the_valence_band_top_percent": {"V 3d": 81, "Cl 3p": 15, "In 5s": 2, "In 5p": 1, "the rest": 1}, "shares_within_0.3_eV_of_the_conduction_band_bottom_percent": {"V 3d": 65, "In 5p": 5, "Cl 3p": 4, "the rest": 25}, "shares_of_the_highest_filled_state_percent": {"V 3d": 70, "Cl 3p": 22, "In 5s": 7, "Mn 3d": 1, "the rest": 1}, "shares_of_the_lowest_empty_state_percent": {"V 3d": 67, "In 5p": 3, "Cl 3p": 1, "the rest": 29}, "other_spins_edge_below_the_valence_band_top_eV": 0.92, "other_spins_edge_above_the_conduction_band_bottom_eV": 0.18, "top_and_bottom_have_opposite_spins": false}, "structure": {"cell": {"a": 6.988, "b": 6.99, "c": 7.081, "alpha": 60.52, "beta": 60.49, "gamma": 89.95}, "sites": [["Mn", "1a", 0, 0, 0], ["In", "2i", 0.2458, 0.7449, 0.5003], ["V", "1e", 0.5, 0.5, 0], ["Cl", "2i", 0.2058, 0.2958, 0.0003], ["Cl", "2i", 0.2442, 0.261, 0.4957], ["Cl", "2i", 0.302, 0.8002, 0.9877]], "relaxed_in": "r²SCAN+U (U = 1.7 eV on Mn and 1 eV on V)", "starting_structure": "a calculated one from the Open Quantum Materials Database"}, "ground_state": {"method": "r²SCAN+U", "program": "our DFT code", "energy_above_hull_meV_per_atom": 31, "magnetic_order": "ferromagnetic"}, "notes_on_the_results": {"notes": ["Part of In 5p lies far down, among the s bands, which pull its lower mark down to −15.9 eV, and can pull its centre too, which comes out at −5.99 eV, so neither is given as a value.", "The remaining notes are on the crystal's structure and ground state.", "The crystal's relaxation began in space group R-3 with 10 atoms in the primitive cell, and didn't keep that symmetry."]}, "run_times": {"this_property": ["Our DFT code, r²SCAN+U single point with density of states (20 atoms, 48 k-points, 384-point k-mesh for the density of states, spin-polarised): 6.3 min on 16 vCPUs (Intel Xeon)."]}}